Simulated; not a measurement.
{"material": "amorphous Sc₀.₈Zr₀.₂O₁.₆ on monolayer WSe₂", "family": "amorphous insulators on monolayer channels", "design": {"channel": "WSe2", "host": "Sc", "guest": "Zr", "share": 0.2, "nitrogen": 0}, "what": "one cell of amorphous Sc₀.₈Zr₀.₂O₁.₆", "formula": "Sc32Zr8O64", "method": "Quenched from the melt with the learned potential PET-MAD, which also gave the vibrations, and relaxed with its cell in r²SCAN (our DFT code). The gap with vibrations is from one snapshot, so its difference from the gap at rest is noisy. A gap is at Γ. It passes over one filled level for every 20 anions, and up to as many empty ones that are spread over fewer than ten atoms. Our DFT code is version 0.2.0, and VASP is version 6.6.1, in our patched build r10. PET-MAD gives forces in two ways, as the gradient of its energy and by a quicker direct prediction, which needn't agree with it. This cell was quenched with the gradient, and the glasses in the method's own check against measurements with the direct forces. The optical permittivity is from r²SCAN in VASP.", "check_against_measurements": {"summary": "This method failed its check, against 20 barriers for holes by photoemission on MoS₂ and WS₂ of one or more layers. A change of insulator was 1.31 eV off (root mean square), where 0.5 was allowed and predicting no change gives 1.28. The values were 1.0 eV off, and the worst, one each of TiO₂ and ZnO, 2.5 eV. Three changes of channel on silica were 0.95 eV off, against 0.57. Six conduction edges by internal photoemission were from 0.4 eV too low to 1.4 eV too high. These figures are from before hydrogen was tethered to the anions in the melt. The channel's gap, which the barrier for electrons subtracts, is unchecked, as are the density, the permittivity and the bonds.", "properties": {}}, "caveats": ["By our own rule, a cell is partly crystallised if its cations' strongest Bragg peak is over half a perfect crystal's. Glassy ones have 0.15 to 0.4 of it, and some lie between.", "The hybrid's gaps of these glasses can miss those of real films by about 2 eV either way. Silica's is 9.9 eV against a measured 8.9 (Afanas'ev and Stesmans, 2000)."], "quench_ps": 13.8, "partly_crystallised": false, "density_g_cm3": 4.033, "optical_permittivity_zz": 4.254, "gap_ev": {"r2scan": 4.257, "hse06": 5.375, "dielectric_dependent_pbe0": 5.993, "dielectric_dependent_pbe0_with_vibrations": 5.891}, "cations": {"Sc": {"anions_around": 5.75, "median_bond_angstrom": 2.099}, "Zr": {"anions_around": 6.25, "median_bond_angstrom": 2.115}}, "largest_force_left_ev_angstrom": 0.02, "structure_from_learned_potential": {"lattice_angstrom": [[10.966, 0.0, 0.0], [0.0, 10.966, 0.0], [0.0, 0.0, 10.966]], "sites_fractional": [["Sc", 0.5307, 0.169, 0.9629], ["O", 0.9913, 0.9693, 0.624], ["O", 0.4853, 0.2472, 0.1233], ["Sc", 0.6939, 0.2028, 0.7294], ["Zr", 0.0754, 0.1519, 0.2928], ["O", 0.6649, 0.4828, 0.0824], ["O", 0.5505, 0.8581, 0.5967], ["Zr", 0.5517, 0.6519, 0.4172], ["O", 0.6367, 0.5455, 0.8156], ["O", 0.4151, 0.7671, 0.8069], ["O", 0.2973, 0.9777, 0.7285], ["Zr", 0.2566, 0.1721, 0.8208], ["O", 0.6476, 0.5829, 0.5642], ["O", 0.1497, 0.318, 0.3639], ["Sc", 0.3073, 0.2846, 0.0685], ["Sc", 0.5063, 0.4168, 0.7963], ["Zr", 0.9947, 0.0127, 0.8231], ["O", 0.3162, 0.4104, 0.5092], ["Sc", 0.5928, 0.3772, 0.2264], ["Sc", 0.2357, 0.8096, 0.8199], ["O", 0.5598, 0.7231, 0.0831], ["Sc", 0.167, 0.2923, 0.545], ["Sc", 0.5821, 0.8965, 0.1715], ["O", 0.1029, 0.9812, 0.2013], ["O", 0.9967, 0.7694, 0.0793], ["O", 0.0371, 0.8355, 0.8292], ["O", 0.4198, 0.5575, 0.9554], ["Sc", 0.7336, 0.412, 0.5398], ["O", 0.3978, 0.292, 0.8859], ["O", 0.1085, 0.565, 0.0235], ["O", 0.1273, 0.5387, 0.3301], ["O", 0.2989, 0.4468, 0.1346], ["Sc", 0.4859, 0.9189, 0.7464], ["Sc", 0.6156, 0.954, 0.4545], ["O", 0.1715, 0.3263, 0.8994], ["Zr", 0.243, 0.9831, 0.0803], ["O", 0.9258, 0.2398, 0.4197], ["O", 0.6456, 0.2981, 0.8786], ["Sc", 0.3291, 0.8087, 0.3453], ["Sc", 0.7632, 0.4542, 0.9197], ["O", 0.9732, 0.8014, 0.3513], ["Sc", 0.7234, 0.9713, 0.8969], ["Sc", 0.4514, 0.275, 0.5147], ["Sc", 0.706, 0.7444, 0.6382], ["Zr", 0.002, 0.6689, 0.9208], ["O", 0.8237, 0.0703, 0.7668], ["Sc", 0.9265, 0.9091, 0.1716], ["O", 0.3546, 0.0931, 0.9678], ["O", 0.1044, 0.4272, 0.6461], ["Sc", 0.9893, 0.419, 0.322], ["Sc", 0.2901, 0.4423, 0.3247], ["Sc", 0.8437, 0.6685, 0.3976], ["Sc", 0.4057, 0.6091, 0.1298], ["O", 0.3849, 0.9531, 0.2021], ["O", 0.0663, 0.1783, 0.7236], ["O", 0.1663, 0.6375, 0.8063], ["O", 0.7575, 0.8253, 0.1833], ["O", 0.5786, 0.3262, 0.64], ["O", 0.4715, 0.5335, 0.2845], ["O", 0.1336, 0.0683, 0.93], ["O", 0.6119, 0.0476, 0.2918], ["O", 0.2717, 0.706, 0.2129], ["O", 0.6942, 0.5887, 0.3138], ["O", 0.6599, 0.3268, 0.4014], ["O", 0.4278, 0.2977, 0.3376], ["O", 0.7365, 0.2625, 0.1785], ["O", 0.6124, 0.0122, 0.0315], ["Sc", 0.2713, 0.5655, 0.5999], ["O", 0.8949, 0.0798, 0.2419], ["O", 0.8888, 0.3116, 0.9357], ["Zr", 0.0426, 0.8315, 0.5171], ["Zr", 0.7495, 0.6403, 0.1388], ["O", 0.9103, 0.5778, 0.2299], ["O", 0.5798, 0.0703, 0.7996], ["O", 0.7433, 0.0821, 0.5134], ["O", 0.5137, 0.8152, 0.337], ["O", 0.2515, 0.8303, 0.9907], ["O", 0.3554, 0.4943, 0.7376], ["O", 0.7122, 0.7903, 0.4556], ["O", 0.8863, 0.0095, 0.9901], ["O", 0.8219, 0.6307, 0.9709], ["O", 0.8923, 0.5008, 0.4777], ["Sc", 0.0049, 0.3424, 0.8007], ["Sc", 0.5479, 0.6815, 0.8991], ["O", 0.888, 0.7233, 0.592], ["O", 0.3719, 0.6632, 0.4726], ["O", 0.0059, 0.2868, 0.1811], ["O", 0.2517, 0.1633, 0.1939], ["Sc", 0.9152, 0.137, 0.5768], ["O", 0.9299, 0.5209, 0.7987], ["Sc", 0.4346, 0.1265, 0.2702], ["Sc", 0.2771, 0.0357, 0.5508], ["Sc", 0.8757, 0.2031, 0.0845], ["Sc", 0.9864, 0.5661, 0.6286], ["O", 0.4348, 0.081, 0.4642], ["O", 0.8374, 0.3008, 0.6574], ["O", 0.6607, 0.8205, 0.8141], ["O", 0.1224, 0.6782, 0.5731], ["Sc", 0.0912, 0.6496, 0.1883], ["O", 0.3088, 0.2074, 0.6374], ["O", 0.1284, 0.1156, 0.475], ["Sc", 0.7603, 0.1717, 0.3398], ["Sc", 0.252, 0.5045, 0.8982], ["O", 0.2172, 0.8846, 0.4667]]}, "structure_after_r2scan": {"lattice_angstrom": [[10.859, -0.022, 0.158], [-0.022, 10.88, -0.004], [0.158, -0.004, 11.128]], "sites_fractional": [["Sc", 0.5331, 0.1716, 0.965], ["O", 0.998, 0.97, 0.6268], ["O", 0.4854, 0.2494, 0.1234], ["Sc", 0.6955, 0.2094, 0.7324], ["Zr", 0.077, 0.1525, 0.2946], ["O", 0.6656, 0.4843, 0.082], ["O", 0.5435, 0.8594, 0.5994], ["Zr", 0.5471, 0.649, 0.4145], ["O", 0.6436, 0.5533, 0.8073], ["O", 0.4194, 0.7732, 0.821], ["O", 0.2991, 0.9788, 0.7307], ["Zr", 0.2628, 0.1733, 0.8211], ["O", 0.6352, 0.5755, 0.5599], ["O", 0.1492, 0.3205, 0.3678], ["Sc", 0.306, 0.2883, 0.0689], ["Sc", 0.5087, 0.4231, 0.7951], ["Zr", 0.9976, 0.0194, 0.8231], ["O", 0.3176, 0.4098, 0.5098], ["Sc", 0.594, 0.3757, 0.2276], ["Sc", 0.2375, 0.8145, 0.8248], ["O", 0.5638, 0.7249, 0.0836], ["Sc", 0.1696, 0.2915, 0.5467], ["Sc", 0.5832, 0.8976, 0.1713], ["O", 0.1076, 0.9758, 0.2098], ["O", 0.992, 0.765, 0.0832], ["O", 0.036, 0.8386, 0.8305], ["O", 0.4277, 0.5548, 0.9523], ["Sc", 0.7268, 0.4079, 0.5362], ["O", 0.4003, 0.2941, 0.8879], ["O", 0.1068, 0.5627, 0.0148], ["O", 0.1255, 0.5419, 0.3266], ["O", 0.2961, 0.4495, 0.1373], ["Sc", 0.4879, 0.9235, 0.7511], ["Sc", 0.6094, 0.9496, 0.4525], ["O", 0.1743, 0.3304, 0.8985], ["Zr", 0.2437, 0.9838, 0.0806], ["O", 0.9231, 0.2367, 0.4161], ["O", 0.6467, 0.3062, 0.8779], ["Sc", 0.3246, 0.8072, 0.3411], ["Sc", 0.7647, 0.4586, 0.9177], ["O", 0.9672, 0.8062, 0.3573], ["Sc", 0.7263, 0.9756, 0.8927], ["Sc", 0.4555, 0.2735, 0.5099], ["Sc", 0.6942, 0.7369, 0.638], ["Zr", 0.0011, 0.6731, 0.9188], ["O", 0.8275, 0.0767, 0.7604], ["Sc", 0.9309, 0.9006, 0.1911], ["O", 0.3599, 0.0904, 0.9656], ["O", 0.1047, 0.4293, 0.6457], ["Sc", 0.9891, 0.4175, 0.3223], ["Sc", 0.2907, 0.449, 0.3293], ["Sc", 0.8399, 0.6665, 0.3966], ["Sc", 0.4124, 0.6046, 0.1272], ["O", 0.386, 0.9515, 0.1984], ["O", 0.0727, 0.1819, 0.7266], ["O", 0.1726, 0.6419, 0.8038], ["O", 0.7569, 0.822, 0.1957], ["O", 0.5772, 0.3234, 0.6416], ["O", 0.4713, 0.5313, 0.2814], ["O", 0.1368, 0.0706, 0.9312], ["O", 0.6112, 0.0474, 0.2913], ["O", 0.2764, 0.7029, 0.2079], ["O", 0.6931, 0.582, 0.3128], ["O", 0.6494, 0.3181, 0.4049], ["O", 0.4244, 0.2972, 0.3363], ["O", 0.7414, 0.2648, 0.1828], ["O", 0.616, 0.0132, 0.0313], ["Sc", 0.2652, 0.5635, 0.6042], ["O", 0.8971, 0.0783, 0.2382], ["O", 0.8891, 0.3133, 0.9371], ["Zr", 0.0383, 0.8283, 0.5217], ["Zr", 0.7552, 0.6398, 0.1404], ["O", 0.9121, 0.5757, 0.229], ["O", 0.5837, 0.0742, 0.8036], ["O", 0.7461, 0.0722, 0.5076], ["O", 0.5102, 0.8155, 0.3377], ["O", 0.2391, 0.8286, 0.9952], ["O", 0.3568, 0.4946, 0.7357], ["O", 0.7028, 0.7822, 0.4564], ["O", 0.886, 0.0205, 0.9814], ["O", 0.8168, 0.639, 0.9679], ["O", 0.888, 0.4986, 0.4739], ["Sc", 0.0127, 0.3453, 0.8063], ["Sc", 0.5577, 0.6869, 0.9025], ["O", 0.8779, 0.7193, 0.5911], ["O", 0.3627, 0.6572, 0.4652], ["O", 0.0124, 0.2864, 0.1811], ["O", 0.252, 0.1627, 0.192], ["Sc", 0.9118, 0.1337, 0.5745], ["O", 0.931, 0.5222, 0.8022], ["Sc", 0.4321, 0.1262, 0.2694], ["Sc", 0.2746, 0.0325, 0.5536], ["Sc", 0.8818, 0.2026, 0.0846], ["Sc", 0.9752, 0.5597, 0.6266], ["O", 0.4319, 0.0782, 0.4605], ["O", 0.8371, 0.3035, 0.65], ["O", 0.6633, 0.8248, 0.809], ["O", 0.113, 0.672, 0.5742], ["Sc", 0.0975, 0.6418, 0.1777], ["O", 0.3119, 0.2057, 0.6372], ["O", 0.1288, 0.1162, 0.4748], ["Sc", 0.7599, 0.1673, 0.3387], ["Sc", 0.2564, 0.5092, 0.8959], ["O", 0.2151, 0.8808, 0.4697]]}, "run_times": ["r²SCAN and HSE06 on the channel in our DFT code, 2 runs (3 to 12 atoms): 24 to 45 s each on 16 vCPUs (AMD EPYC, Intel Xeon).", "melt and quench of the film with PET-MAD, 16 runs (142 atoms): 1,875 to 2,496 s each on 4 vCPUs (AMD EPYC).", "relaxation of the sheet on the film with PET-MAD and D3, 16 runs (178 atoms): 267 to 753 s each on 4 vCPUs (AMD EPYC, Intel Xeon).", "r²SCAN+rVV10 relaxation of the stack in our DFT code, 16 runs (178 atoms): 90 to 401 s each on 16 vCPUs (AMD EPYC, Intel Xeon).", "melt, quench and vibrations of the glass with PET-MAD, on its energy's gradient, 6 runs (104 atoms): 3,271 to 3,430 s each on 4 vCPUs (AMD EPYC).", "r²SCAN relaxation of the glass in our DFT code, 6 runs (104 atoms): 71 to 165 s each on 16 vCPUs (AMD EPYC, Intel Xeon).", "levels of the glass in our DFT code, once with HSE06 and twice with dielectric-dependent PBE0, 6 runs (104 atoms): 218 to 514 s each on 16 vCPUs (AMD EPYC, Intel Xeon)."]}